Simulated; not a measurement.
{"formula": "PrAlO3", "space_group": "R-3c", "property": "the electronic and static permittivities, Born charges and optical vibrations at Γ", "method": {"name": "the dielectric response, starting from the crystal as relaxed in r²SCAN0", "program": "our DFT code", "run_in": "r²SCAN0", "as_run": ["Our DFT code calculated the response to a field and the vibrations at Γ by perturbation theory in r²SCAN0, for the relaxed crystal."], "by_quantity": ["birefringence: r²SCAN0, of the electrons alone, at long wavelengths; in size", "refractive index: r²SCAN0, of the electrons alone, at long wavelengths"], "in_general": "Perturbation theory gives the electronic permittivity and, except in most magnets, the Born charges. Where it can't take the ground state's functional, another stands in. Harmonic vibrations give the ions' part. Against measurements, r²SCAN's electronic permittivity was typically 5% off (HSE06's 2%), at worst 31% high or 66% low, and the top frequency 3%. Across 120 crystals, r²SCAN's static permittivity was typically 4% off below 20, and 21% above. Our DFT code gives the electrons' response and force constants. A repeat uses VASP. Our own scripts take slopes where runs give only forces or Berry phases, impose symmetry and sum rules, find the modes, and apply Gonze and Lee's formulas.", "caveats": ["Our PAW files hold the 4f electrons of Pr in the core, as those of a trivalent ion, so its 4f moments and levels are left out unless a method treats that shell by name."]}, "notes": ["Our DFT code calculated the response to a field and the vibrations at Γ by perturbation theory in r²SCAN0, for the relaxed crystal."], "values": {"electronic_permittivity": 3.93, "static_permittivity": 21.8, "refractive_index": 1.982, "birefringence": 0.018, "lowest_optical_vibration_at_Γ_in_cm⁻¹": 61, "highest_vibration_at_Γ_without_the_longitudinal_shift_in_cm⁻¹": 799, "highest_vibration_at_Γ_with_the_longitudinal_shift_in_cm⁻¹": 799}, "structure": {"cell": {"a": 5.321, "c": 12.925}, "sites": [["Pr", "6a", 0, 0, 0.25], ["Al", "6b", 0, 0, 0], ["O", "18e", 0.4605, 0, 0.25]], "relaxed_in": "r²SCAN0", "starting_structure": "a calculated one from the Materials Project"}, "notes_on_the_results": {"notes": ["Electronic permittivity ε∞, with the ions held: 3.95 in the plane of a and b and 3.88 along c, with a mean of 3.93. Well below the gap and above the vibrations, the mean gives a refractive index of 1.982, and the birefringence is 0.018, with the lower index for a field along c.", "Born charges in e, as means over directions: Pr +4.21, Al +2.96, O −2.39.", "Static permittivity, with the ions free and the cell held: 19.7 in the plane of a and b and 26.0 along c, with a mean of 21.8. Of the 17.8 that the ions add to the mean, 7.41 comes from the vibration at 204 cm⁻¹ (kinetic energy 51% O, 33% Pr and 16% Al), 6.04 from that at 168 cm⁻¹ (54% O, 34% Pr and 13% Al) and 2.86 from that at 448 cm⁻¹ (64% Al and 35% O). The polar vibrations' mean frequency, weighted by what each adds and taken over inverse squares, is 207 cm⁻¹.", "Optical vibrations at Γ, without the longitudinal shift, run from 61 to 799 cm⁻¹, and number 27. The lowest one's kinetic energy is 92% O, and the highest one's 100% O. With the field that a long polar wave brings, the polar vibrations reach 771 cm⁻¹ at most, so the highest frequency is still the 799 of one that isn't polar."]}, "run_times": {"this_calculation": ["Our DFT code, r²SCAN0 DFPT Γ-point phonons with their ground state (10 atoms, 108 k-points): 4.5 min on 16 vCPUs (AMD EPYC).", "Our DFT code, r²SCAN0 single point (10 atoms, 3×3×3 k-mesh): 7 s on 16 vCPUs (AMD EPYC).", "Our DFT code, r²SCAN0 DFPT permittivity and Born charges with their ground state, 2 runs (10 atoms): 34 s (3×3×3 k-mesh) and 89 s (108 k-points) on 16 vCPUs (AMD EPYC).", "Together these used 1.8 vCPU-hours."]}}